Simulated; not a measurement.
{"series": "CoH(PF3)2* → CoH(PF3)* + PF3*, on the clean faces of conductors", "what_changes": "the face", "about": "These values are gathered from the members' own records, and the series may have further members that aren't given here. A pair of members is compared in the methods that have both. The methods disagree on it if two put it in opposite orders, each by more than any stated margin, and it's otherwise too close to tell if one is within that margin. Signs are counted likewise. A percentage is null where the mean size is within the margin. Agreement between methods doesn't show that they're right.", "quantities": [{"quantity": "the reaction's energy, in eV", "methods_and_checks": ["Plane-wave PAW DFT. rev-vdW-DF2 made the structures and vibrations, from starts that learned potentials proposed, and r²SCAN+rVV10, optB88-vdW and RPBE are single points on those structures. optB88-vdW is close kin to rev-vdW-DF2, so their agreement shows little, and RPBE has no dispersion, so it binds large fragments too weakly. A star marks what is adsorbed. Each fragment is alone in its cell on a clean face, where a film that grows is crowded and rough. Energies are electronic, with no zero-point energy unless they say so. Against 9 binding energies of H, O and small molecules on Ru, Rh and Ir, derived from measurements, the mean absolute error was 0.33 eV (29% of the mean size) in rev-vdW-DF2, 0.49 (43%) in r²SCAN+rVV10, 0.33 (29%) in optB88-vdW and 0.29 (25%) in RPBE. In rev-vdW-DF2, all of them were too strong. RPBE's error is mostly that of NH₃ and two alkanes, which it binds too weakly or not at all. In rev-vdW-DF2, 7 differences between them of over 0.2 eV (0.61 on average) were 25% off, and 100% had the right sign. So rev-vdW-DF2 missed our pass mark (0.2 eV and 25%, with differences under 50% off and 85% right in sign). Trends between faces are barely tested. No measured case had a halogen, a precursor or a large ligand, or was on Mo or a compound. In all 26 whole reactions that were checked against tabulated enthalpies (of metal halides, carbonyls and RuO₄), all four methods put the way from the gaseous precursor to the film too far uphill, by a mean 1.6 to 1.9 eV a molecule (47% to 57% of the mean size). Their spread doesn't show this error, and how it's shared among the steps is unknown."], "members": [{"member": "Co(0001)", "note": "CoH(PF3)* has a ligand that touches its Co only by another atom than the usual P, which is 3.32 Å away.", "rev-vdW-DF2": -0.33, "r²SCAN+rVV10": -0.54, "optB88-vdW": -0.26, "RPBE": -0.1}, {"member": "CoAl(110)", "note": "CoH(PF3)* has a ligand that touches its Co only by another atom than the usual P, which is 3.35 Å away. CoH(PF3)* has a moment, but r²SCAN+rVV10 would make the whole slab a magnet. So that method ran without spin, and its energy includes rev-vdW-DF2's change with spin, of -0.28 eV. CoH(PF3)* had the program's warning on its electronic state: unconfirmed state.", "rev-vdW-DF2": -0.51, "optB88-vdW": -0.48, "RPBE": -0.5}, {"member": "CoSi(100)", "rev-vdW-DF2": -0.28, "r²SCAN+rVV10": -0.26, "optB88-vdW": -0.28, "RPBE": -0.48}, {"member": "CoSi₂(110)", "rev-vdW-DF2": -0.86, "r²SCAN+rVV10": -0.99, "optB88-vdW": -0.72, "RPBE": -0.82}, {"member": "CoSi₂(111)", "rev-vdW-DF2": -0.86, "r²SCAN+rVV10": -0.96, "optB88-vdW": -0.82, "RPBE": -1.0}]}, {"quantity": "the barrier, as the rise from the reactants to the highest of them, the top and the products, in eV", "methods_and_checks": ["Plane-wave PAW DFT. rev-vdW-DF2 made the structures and vibrations, from starts that learned potentials proposed, and r²SCAN+rVV10, optB88-vdW and RPBE are single points on those structures. optB88-vdW is close kin to rev-vdW-DF2, so their agreement shows little, and RPBE has no dispersion, so it binds large fragments too weakly. A star marks what is adsorbed. Each fragment is alone in its cell on a clean face, where a film that grows is crowded and rough. Energies are electronic, with no zero-point energy unless they say so. Against 15 barriers of small molecules on Ru, Rh, Ir and NiAl, derived from measurements (three are those of functionals that match molecular beams, one of them RPBE), the mean absolute error was 0.41 eV (46% of the mean size) in rev-vdW-DF2, 0.50 (55%) in r²SCAN+rVV10, 0.35 (39%) in optB88-vdW and 0.16 (18%) in RPBE. On average rev-vdW-DF2 put the 7 from the gas 0.56 eV (77%) too low, the 5 splittings on the surface 0.29 eV (31%) too low and the 3 recombinations 0.28 eV (22%) too high. In rev-vdW-DF2, 29 differences between them of over 0.2 eV (0.87 on average) were 58% off, and 86% had the right sign. So rev-vdW-DF2 missed our pass mark (0.2 eV and 25%, with differences under 50% off and 85% right in sign). RPBE met it. Trends between faces are barely tested. No measured case had a halogen, a precursor or a large ligand, or was on Mo or a silicide. In all 26 whole reactions that were checked against tabulated enthalpies (of metal halides, carbonyls and RuO₄), all four methods put the way from the gaseous precursor to the film too far uphill, by a mean 1.6 to 1.9 eV a molecule (47% to 57% of the mean size). Their spread doesn't show this error, and how it's shared among the steps is unknown."]}]}